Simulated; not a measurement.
{"formula": "Na2Cr3Te2Se4", "space_group": "C2/m", "property": "plasma frequency and Fermi velocity", "method": {"name": "r²SCAN", "program": "The DFT code and BoltzTraP2 26.3.1", "known_error": "In our tests on 28 metals, its plasma frequencies missed the measured ones by 13% in the median and were mostly too high, most of all in the magnets Fe and FeSn, at 1.7 and 2.6 times the measured."}, "notes": ["BoltzTraP2 interpolated the bands from 639 irreducible k-points. The sums over the Fermi surface are at 300 K, without spin–orbit coupling. The plasma frequency is Drude's, unscreened. All electrons are taken to have one mean free path λ, which isn't calculated. Correlations that make electrons heavier are left out.", "These are the figures of the magnetic order that is given, and can change much with that order.", "The remaining notes are on the crystal's structure and ground state.", "Without a U, r²SCAN can turn an insulating sulfide or selenide with moments into a metal, as r²SCAN did GaV₄S₈ in our tests, though most such metals had no gap in HSE06 either.", "r²SCAN can give a metal moments that are too large, or that the real one lacks, and can choose the wrong order."], "caution": "The crystal's structure or ground state is in some doubt; see the notes after the results.", "values": {"plasma_frequency_eV": 1.84, "rms_fermi_velocity_1e5_m_per_s": 3.49, "resistivity_times_mean_free_path_1e-16_ohm_m2": 52.9, "lowest_plasma_frequency_eV": 0.53, "highest_plasma_frequency_eV": 2.32, "resistivity_times_mean_free_path_along_best_axis_1e-16_ohm_m2": 34.0, "resistivity_times_mean_free_path_along_worst_axis_1e-16_ohm_m2": 442, "spin_polarisation_of_current_percent": 24}, "structure": {"cell": {"a": 6.501, "b": 11.159, "c": 7.356, "beta": 102.9}, "sites": [["Na", "4g", 0, 0.1951, 0], ["Cr", "2c", 0, 0, 0.5], ["Cr", "4h", 0, 0.3266, 0.5], ["Te", "4i", 0.2819, 0, 0.2724], ["Se", "8j", 0.2186, 0.1644, 0.693]], "relaxed_in": "r²SCAN", "starting_structure": "a calculated one, made by putting other elements into a structure from the Materials Project or the Crystallography Open Database and relaxing it with the learned potential PET-OMat"}, "ground_state": {"method": "r²SCAN", "program": "dft", "energy_above_hull_meV_per_atom": 42, "magnetic_order": "ferromagnetic", "kind_of_order_is_decided_in_this_method": false}, "notes_on_the_results": {"notes": ["The plasma frequency is 2.32 eV along a, 2.13 along b and 0.53 normal to the ab plane, with a root mean square of 1.84.", "The resistivity times λ is 34.0 × 10⁻¹⁶ Ω m² along a, 40.0 along b and 442 normal to the ab plane, with a harmonic mean of 52.9.", "The mean plasma frequency is 1.45 eV for the majority spin and 1.13 eV for the minority spin, which add in squares. In these sums the two spins have 0.20 and 0.06 states per eV and atom, with root-mean-square velocities of 3.13 and 4.51 × 10⁵ m/s. With one relaxation time, the current's spin polarisation is 24%, in favour of the majority spin.", "The remaining notes are on the crystal's structure and ground state.", "The magnetic order is undecided, since the lowest states are too close to rank with confidence."]}, "run_times": {"this_property": ["r²SCAN single point with band energies, 5 runs (11 atoms, 8×8×8 k-mesh, spin-polarised): from 58 s (bands at 230 k-points) to 2.1 min (bands at 639 k-points) on 16 vCPUs (Intel Xeon), summing to 6.6 min.", "BoltzTraP2, band interpolation and Boltzmann transport, 3 runs (11 atoms, 7 bands): from 3 s (88 irreducible k-points) to 5 s (639 irreducible k-points) on 4 vCPUs (AMD EPYC), summing to 12 s.", "Together these used 1.8 vCPU-hours."]}}